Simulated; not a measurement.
{"formula": "Ag4Au4Al", "space_group": "I4/mmm", "property": "optical response and colour of a metal", "method": {"name": "r²SCAN", "program": "dft", "known_error": "In our tests on 21 metals, its reflectance near 633 nm missed the measured one by 4 percentage points in the median, but by 19 to 28 in copper, TiN and AuAl₂, and in an earlier test by 38 in VN."}, "notes": ["The spectrum is that of independent particles, without local fields or spin–orbit coupling. The free electrons' damping isn't calculated, but taken as 0.1 eV. The transitions between bands are smeared by 0.1 eV, and their lifetimes, which would smooth peaks and dips, are left out.", "A reflectance is a flat surface's at normal incidence, and the colour is that of its mirror reflection in daylight. They and ε are means over polarisations. The film is free-standing and has that mean ε, and the sunlight is AM1.5G. The sphere is far smaller than the wavelength, and a value for a range is a mean over photon energy.", "r²SCAN puts the filled d bands of Ag and Au too high, so any transitions from them begin too low, in a true metal by some tenths of an eV.", "The lowest plasmon is taken as the first energy at which ε₁ rises through zero with an ε₂ under 2, or under 5 if that zero is sharp."], "structure": {"cell": {"a": 9.079, "c": 3.73}, "sites": [["Ag", "8i", 0.3346, 0, 0], ["Au", "8h", 0.3394, 0.3394, 0], ["Al", "2a", 0, 0, 0]], "relaxed_in": "r²SCAN", "starting_structure": "a calculated one from the Alexandria database"}, "values": {"unscreened_plasma_energy_of_free_electrons_eV": 7.39, "least_unscreened_plasma_energy_over_polarisations_eV": 7.05, "polarisation_of_plasmon_and_onset": "none, as they are those of the mean ε", "lowest_plasmon_eV": null, "interband_onset_eV": null, "reflectance_percent": {"450 nm": 61, "550 nm": 83, "633 nm": 88, "650 nm": 88}, "permittivity_at_633_nm": {"ε1": -18, "ε2": 5.3}, "interband_ε2": {"0.5 eV": 104, "0.75 eV": 49, "1 eV": 22, "1.25 eV": 13, "1.5 eV": 9.1, "2 eV": 4.4, "3 eV": 4.5, "5 eV": 4.5}, "plasmonic_quality_−ε1/ε2_at_633_nm": 3.3, "colour_CIELAB": {"L*": 93, "a*": -3, "b*": 17, "C*": 17}, "sunlight_absorbed_by_an_opaque_piece_percent": 17, "daylight_through_a_10_nm_film_percent": 48, "width_of_hyperbolic_range_eV": 0.0, "absorption_of_a_small_sphere_in_water_um2_per_um3": {"400 to 700 nm": 35, "700 to 1350 nm": 1.3}, "mean_interband_ε2_from_800_to_2500_nm": 33}, "ground_state": {"method": "r²SCAN", "program": "dft", "energy_above_hull_meV_per_atom": 37, "magnetic_order": "none"}, "notes_on_the_results": {"notes": ["The free electrons' plasma energy is 7.39 eV (7.5 across c and 7.1 along c). The mean ε₁ first rises through zero at 6.15 eV, but with an ε₂ of 3.5 that is too damped to count as a plasmon. With such a loss a zero counts only if its width is under a fifth of its energy, and this one's width is more than that energy. The mean ε has no plasmon up to 21 eV.", "Up to 8 eV, the mean ε₂ of the transitions between bands has a local peak of 6.2 at 3.7 eV. It is already over 1 at 0.3 eV, the lowest energy that is looked at, so no onset is given.", "Between 0.5 and 5 eV, a small sphere of it in water absorbs with its most prominent peak at 2.83 eV, where its cross-section for each volume is 79 μm² per μm³ and ε is −3.8 + 3.4i for the polarisation that absorbs most. The sphere's plasmon needs ε₁ near −3.5 and a small ε₂.", "From 6.11 eV to 6.17 eV, ε₁ is negative for one polarisation and positive for another. But to count as hyperbolic it has to be larger in size than ε₂ in both, and no such range is 0.05 eV wide. Within that stretch it comes nearest at 6.14 eV, where ε is −0.03 + 3.5i across c and 0.04 + 3.4i along c."]}, "run_times": {"this_property": ["r²SCAN single point with independent-particle optics (9 atoms, 375 k-points, 125 bands, k·p interpolation between the k-points): 99 s on 4 vCPUs (AMD EPYC)."]}}